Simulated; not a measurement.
{"material": "amorphous SiO₂/largely crystalline HfO₂ with an oxide layer of Li, at 3.6×10¹⁴ cations/cm²", "family": "thinner and thicker dipole layers between amorphous silica and largely crystalline hafnia", "design": {"dopant": "Li", "codopant": null, "share": 50, "cations": 4}, "added_cations_1e14_per_cm2": {"Li": 3.63}, "method": "Learned potentials made this structure. NEP89 quenched the two films, and PET-MAD relaxed them, and then, with every mass set to 25 u, melted the middle of the stack at 5000 K, held it at 3200 K for 4.5 ps, cooled it to 1400 K in 9 ps and then to 100 K, and relaxed it. r²SCAN at 500 eV (PAW, Γ point, dipole correction) then relaxed it for up to 12 steps, towards 0.12 eV/Å. Atoms tagged 0 stayed where the potentials put them, and those tagged 2 moved as one body. The undoped stacks' and crystalline oxides' values were calculated beforehand in the DFT code, with the same PAW files. A threshold shift is the vacuum step of a blank, which is the same stack with a layer of HfO₂, less this stack's. The blank's layer has as many cations as this one. What HSE06 adds to the blank is taken from a blank with eight. No cell was tested for whether bonds still join the silica to the hafnia.", "check_against_measurements": "At this dose the method failed its check. With La, Al and Y, mean shifts from the blank were 0.165 V off, where predicting no shift gives 0.166, though the three came out in the measured order. From the stack with no layer, which wasn't the check's zero, they were 0.05 V off. The measured values were interpolated or scaled from other doses, and the other elements and quantities are unchecked at this one. No measured shift was compared for Li.", "limits": "There is no silicon channel, gate metal or fixed charge, and the layer was put at the interface by hand. The potentials have no explicit long-range electrostatics. PET-MAD's energies favour large dipoles more than r²SCAN's do, so it probably exaggerates differences between layers. The slab's free faces can set its gap. The melt's height is fixed by an assumed volume for each oxide, which the added thickness mostly repeats.", "note": "This is one small glass. Its step scatters from glass to glass by 0.6 to 1.2 V, depending on the layer, so only the mean of many is a prediction. A state's shares are as the DFT code divides it among the atoms, and another division would give other shares.", "zero_of_the_shifts": "The blank only adds HfO₂ to HfO₂, which should shift nothing, yet its vacuum step lies 0.21 ± 0.05 V from that of the stack with no layer, for an unknown cause. So the zero of these shifts is unsure by about that much, and those from the blank were mostly more negative than the measured ones.", "threshold_shift_of_all_cells_V": {"mean": -0.721, "standard_error": 0.085, "cells": 127, "mean_from_the_stack_with_no_layer": -0.509}, "r2SCAN": {"vacuum_step_hafnia_less_silica_eV": 0.09, "slab_gap_eV": 3.971, "highest_filled_state_shares": {"O": 0.94, "Si": 0.0, "Hf": 0.06, "Li": 0.0}, "lowest_empty_state_shares": {"O": 0.67, "Si": 0.26, "Hf": 0.03, "Li": 0.03}, "threshold_shift_V": -1.481, "largest_force_left_eV_per_angstrom": 0.072, "dopants": {"Li": {"effective_coordination_number": 2.8, "oxygen_bond_angstrom": 1.917, "share_of_its_oxygens_on_Si": 1.0, "share_of_its_oxygens_on_Hf": 0.42}}, "Si_O_Si_bridges": 40, "oxygens_on_one_Si": 16, "O_O_bonds": 0}, "structure_from_the_learned_potentials": {"cell_angstrom": [10.5, 10.5, 27.0], "elements": "O O O O O O O O O O Si O O Si O Si O Si Si Si O O Si O Si Si O O O O O O O O O Si Si Si Si O O O O Si Si Si Si O O O O O O Si O Si Si Si O Si Si O O O Si O O O O O O O O O Hf O O Hf O O O O Hf Hf O Hf Hf O O O O O O O Hf Hf Hf O O O Hf O O O O Hf O O O O O Hf Hf O O O O Hf O O O Hf Hf O O Hf Hf O O O Hf O Hf O O Hf Hf O Hf O Hf O O O Li O Li O Li Li", "tags": "111111010110011001101100110001111110100000001100101011010100010101000000212212122222111121121111122112211112221212222211212122112222211111212211111111", "positions_angstrom": [[1.446, 5.409, 12.921], [3.77, 4.488, 13.438], [9.582, 10.097, 10.988], [1.287, 0.586, 10.14], [9.988, 4.88, 11.122], [8.418, 1.66, 11.984], [4.453, 9.65, 6.88], [0.133, 6.102, 15.471], [8.537, 1.467, 6.432], [8.474, 7.052, 10.763], [2.802, 5.766, 13.759], [7.376, 3.233, 5.119], [0.946, 4.693, 7.12], [4.628, 1.217, 11.832], [5.598, 0.389, 10.786], [6.876, 3.673, 9.042], [5.668, 2.308, 6.644], [5.042, 0.035, 14.581], [1.827, 2.097, 10.429], [7.638, 4.477, 6.16], [7.622, 4.555, 10.143], [7.031, 2.089, 9.425], [7.037, 1.801, 5.904], [3.736, 7.984, 8.939], [9.292, 0.417, 12.435], [10.457, 10.276, 9.665], [4.227, 7.091, 6.532], [0.634, 2.072, 6.712], [2.06, 8.692, 7.014], [8.667, 4.419, 15.795], [5.275, 2.597, 12.36], [4.366, 5.882, 10.734], [8.261, 6.576, 14.182], [1.202, 3.03, 11.59], [8.227, 6.723, 16.709], [10.15, 5.696, 7.144], [6.751, 5.941, 14.009], [1.544, 3.213, 7.45], [5.978, 0.838, 9.291], [6.539, 0.26, 5.527], [0.088, 8.867, 8.846], [5.784, 6.479, 8.509], [7.687, 3.846, 7.658], [4.573, 2.698, 7.77], [4.787, 6.937, 12.001], [4.837, 7.08, 9.671], [0.469, 8.68, 7.264], [9.09, 5.178, 6.019], [5.247, 8.072, 10.917], [5.279, 3.87, 8.684], [3.551, 7.053, 13.009], [10.352, 9.984, 6.488], [3.334, 1.855, 10.998], [9.066, 6.01, 15.53], [9.738, 0.863, 8.619], [0.423, 4.292, 12.295], [5.798, 6.813, 6.902], [8.909, 5.691, 10.176], [4.536, 1.378, 8.725], [9.944, 0.983, 7.018], [3.575, 8.362, 7.35], [6.179, 6.5, 12.634], [6.461, 5.6, 6.073], [8.777, 9.67, 13.382], [6.073, 9.755, 6.743], [9.402, 2.628, 17.716], [9.519, 5.755, 8.637], [6.605, 8.215, 6.591], [3.15, 3.108, 7.109], [6.627, 10.364, 8.159], [1.504, 2.949, 9.037], [10.481, 7.232, 6.747], [4.611, 1.272, 20.064], [2.789, 6.123, 15.349], [1.109, 7.993, 21.454], [1.106, 9.247, 19.871], [5.621, 1.525, 14.928], [6.358, 5.409, 20.353], [4.32, 0.229, 13.085], [1.111, 6.522, 20.066], [6.357, 4.034, 21.824], [8.105, 9.249, 19.871], [9.858, 5.41, 20.354], [4.611, 2.742, 21.455], [3.066, 8.06, 17.361], [1.168, 2.061, 17.842], [7.032, 8.24, 16.023], [9.872, 5.175, 18.271], [8.108, 6.525, 20.064], [8.358, 9.669, 16.392], [0.717, 9.112, 15.697], [1.112, 3.996, 19.874], [6.843, 4.333, 13.894], [6.263, 0.098, 18.138], [4.254, 6.416, 16.777], [1.159, 9.13, 17.606], [9.894, 10.321, 15.035], [2.86, 1.594, 21.881], [2.858, 4.035, 21.832], [2.634, 0.049, 18.251], [10.095, 2.912, 15.372], [9.854, 1.595, 21.881], [2.861, 6.846, 21.881], [6.175, 5.144, 18.193], [10.026, 3.735, 13.52], [8.09, 4.314, 17.793], [6.768, 2.642, 17.619], [6.358, 9.286, 21.829], [8.109, 1.277, 20.055], [4.609, 6.524, 20.062], [3.102, 2.523, 17.912], [9.856, 0.159, 20.354], [4.862, 3.396, 17.891], [6.357, 6.843, 21.88], [9.859, 6.845, 21.88], [4.615, 9.248, 19.869], [4.606, 3.997, 19.873], [2.858, 0.16, 20.354], [5.855, 6.518, 15.222], [8.648, 1.508, 15.533], [1.108, 1.272, 20.071], [4.415, 9.664, 17.675], [4.61, 7.993, 21.453], [10.115, 0.211, 18.199], [2.859, 9.286, 21.822], [8.109, 2.743, 21.45], [5.199, 3.33, 14.325], [4.056, 10.237, 15.821], [8.109, 4.001, 19.868], [6.363, 1.592, 21.878], [8.108, 7.994, 21.455], [9.857, 4.037, 21.825], [6.361, 0.157, 20.353], [4.697, 4.24, 16.097], [0.03, 0.894, 13.4], [1.07, 5.748, 17.244], [8.128, 0.967, 17.485], [0.354, 7.454, 17.853], [1.109, 2.745, 21.458], [0.741, 1.316, 16.022], [2.86, 5.407, 20.358], [9.854, 9.286, 21.826], [3.038, 5.426, 18.081], [0.98, 3.748, 16.63], [8.698, 1.867, 10.223], [5.583, 7.986, 17.311], [8.161, 3.251, 12.817], [6.119, 9.332, 14.586], [4.122, 3.98, 11.552], [8.433, 8.169, 12.145]]}, "structure_after_r2SCAN": {"cell_angstrom": [10.5, 10.5, 27.0], "elements": "O O O O O O O O O O Si O O Si O Si O Si Si Si O O Si O Si Si O O O O O O O O O Si Si Si Si O O O O Si Si Si Si O O O O O O Si O Si Si Si O Si Si O O O Si O O O O O O O O O Hf O O Hf O O O O Hf Hf O Hf Hf O O O O O O O Hf Hf Hf O O O Hf O O O O Hf O O O O O Hf Hf O O O O Hf O O O Hf Hf O O Hf Hf O O O Hf O Hf O O Hf Hf O Hf O Hf O O O Li O Li O Li Li", "tags": "111111010110011001101100110001111110100000001100101011010100010101000000212212122222111121121111122112211112221212222211212122112222211111212211111111", "positions_angstrom": [[1.43, 5.12, 12.893], [3.744, 4.192, 13.399], [9.688, 10.26, 10.987], [1.424, 0.49, 9.95], [10.035, 4.806, 11.028], [8.183, 1.436, 12.084], [4.453, 9.65, 6.88], [0.038, 5.77, 15.338], [8.537, 1.467, 6.432], [8.498, 7.011, 10.794], [2.769, 5.454, 13.758], [7.376, 3.233, 5.119], [0.946, 4.693, 7.12], [4.607, 1.015, 11.799], [5.572, 0.24, 10.715], [6.876, 3.673, 9.042], [5.668, 2.308, 6.644], [5.043, -0.323, 14.479], [1.835, 2.008, 10.372], [7.638, 4.477, 6.16], [7.617, 4.554, 10.14], [7.02, 2.088, 9.454], [7.037, 1.801, 5.904], [3.736, 7.984, 8.939], [9.216, 0.315, 12.5], [10.508, 10.283, 9.633], [4.227, 7.091, 6.532], [0.634, 2.072, 6.712], [2.06, 8.692, 7.014], [8.632, 4.013, 15.69], [5.298, 2.362, 12.327], [4.241, 5.766, 10.63], [8.136, 6.268, 14.109], [1.049, 2.784, 11.543], [8.122, 6.301, 16.604], [10.15, 5.696, 7.144], [6.623, 5.623, 13.946], [1.544, 3.213, 7.45], [5.978, 0.838, 9.291], [6.539, 0.26, 5.527], [0.088, 8.867, 8.846], [5.784, 6.479, 8.509], [7.687, 3.846, 7.658], [4.573, 2.698, 7.77], [4.691, 6.692, 11.979], [4.788, 7.019, 9.672], [0.469, 8.68, 7.264], [9.09, 5.178, 6.019], [5.18, 7.909, 10.999], [5.279, 3.87, 8.684], [3.49, 6.77, 13.03], [10.352, 9.984, 6.488], [3.319, 1.773, 11.015], [8.982, 5.61, 15.42], [9.738, 0.863, 8.619], [0.342, 4.107, 12.231], [5.798, 6.813, 6.902], [8.924, 5.66, 10.176], [4.536, 1.378, 8.725], [9.944, 0.983, 7.018], [3.575, 8.362, 7.35], [6.068, 6.106, 12.535], [6.461, 5.6, 6.073], [8.888, 9.43, 13.303], [6.073, 9.755, 6.743], [9.335, 2.252, 17.739], [9.519, 5.755, 8.637], [6.605, 8.215, 6.591], [3.15, 3.108, 7.109], [6.627, 10.364, 8.159], [1.504, 2.949, 9.037], [10.481, 7.232, 6.747], [4.539, 0.894, 19.969], [2.716, 5.738, 15.357], [1.037, 7.615, 21.358], [1.034, 8.869, 19.775], [5.576, 1.175, 14.863], [6.286, 5.031, 20.258], [4.294, -0.04, 12.994], [1.039, 6.144, 19.971], [6.285, 3.656, 21.728], [8.033, 8.871, 19.776], [9.786, 5.032, 20.258], [4.538, 2.364, 21.36], [3.058, 7.681, 17.322], [1.035, 1.703, 17.754], [6.984, 7.87, 15.951], [9.809, 4.798, 18.159], [8.036, 6.147, 19.968], [8.312, 9.284, 16.334], [0.701, 8.742, 15.629], [1.04, 3.618, 19.778], [6.756, 4.024, 13.895], [6.194, -0.271, 18.053], [4.251, 6.029, 16.801], [1.139, 8.717, 17.549], [9.847, 9.959, 15.079], [2.788, 1.216, 21.786], [2.786, 3.657, 21.737], [2.59, -0.328, 18.158], [10.032, 2.488, 15.139], [9.782, 1.217, 21.786], [2.788, 6.468, 21.786], [6.063, 4.798, 18.077], [9.851, 3.58, 13.379], [8.042, 3.936, 17.7], [6.691, 2.271, 17.553], [6.286, 8.908, 21.734], [8.037, 0.899, 19.96], [4.537, 6.146, 19.967], [2.996, 2.161, 17.809], [9.784, -0.219, 20.259], [4.77, 2.995, 17.829], [6.285, 6.465, 21.785], [9.786, 6.467, 21.784], [4.542, 8.87, 19.773], [4.534, 3.619, 19.777], [2.786, -0.218, 20.258], [5.721, 6.206, 15.141], [8.562, 1.158, 15.543], [1.036, 0.894, 19.975], [4.363, 9.291, 17.595], [4.538, 7.615, 21.358], [10.064, -0.176, 18.094], [2.787, 8.908, 21.727], [8.036, 2.365, 21.354], [5.136, 2.992, 14.313], [4.064, 9.808, 15.705], [8.036, 3.623, 19.772], [6.291, 1.214, 21.783], [8.036, 7.616, 21.359], [9.785, 3.659, 21.73], [6.289, -0.221, 20.258], [4.619, 3.877, 16.048], [-0.16, 0.903, 13.554], [1.022, 5.326, 17.077], [8.053, 0.615, 17.461], [0.356, 7.029, 17.729], [1.036, 2.367, 21.363], [0.669, 0.925, 15.951], [2.787, 5.029, 20.263], [9.781, 8.908, 21.731], [2.957, 5.032, 18.014], [0.863, 3.349, 16.446], [8.614, 1.574, 10.323], [5.572, 7.628, 17.256], [8.004, 3.109, 12.734], [6.142, 8.984, 14.435], [4.142, 3.73, 11.549], [8.345, 7.869, 12.341]]}, "run_times": ["melt and quench of 2 cells with the learned potential PET-MAD, 64 runs (150 atoms): 2,123 to 4,184 s each on 4 vCPUs (AMD EPYC, Intel Xeon).", "r²SCAN relaxation, 127 runs (150 atoms): 63 to 584 s each on 16 vCPUs (AMD EPYC, Intel Xeon).", "HSE06 single point, 4 runs (150 atoms): 293 to 664 s each on 16 vCPUs (AMD EPYC)."]}